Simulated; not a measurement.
{"formula": "Ba2Sr", "space_group": "Cm", "property": "orbital make-up of the electronic states", "method": {"name": "r²SCAN, with Löwdin's projections of the states", "program": "our DFT code", "known_error": "In our tests on 61 crystals, our DFT code and VASP agreed within 0.05 eV on a centre and 1 point on a share nine times in ten, but another choice of orbitals often changes a share by 10 to 60% of itself, and typically moves a centre by 0.1 eV, or by 0.3 for an early metal's d and 0.7 for a metal's p."}, "notes": ["Our DFT code projects the states on free atoms' orbitals, made orthogonal by Löwdin's method, and our own script averages over energy, so counts and shares are approximate.", "A shell's centre is the mean energy of the middle 80% of its filled states, over all its element's atoms, and its marks are the means around their 10% and 90% points. Its count includes its share of the bonds, so a formally empty shell has one too.", "Energies are from the Fermi level, and states are counted down to −17 eV. A shell may have gaps between its marks, so its centre is a mean and needn't be a level. Weight in a distant band can pull a mark far out, and the centre too.", "Densities of states are of both spins, and are converged to about 5%, except beside narrow peaks and in dips. Those at the Fermi level are averaged over about 0.1 eV, so beside a steep edge they take in its tail.", "The rest of the states lies in shells that aren't named, such as most elements' outer s, or in no orbital, as between the atoms. Most metals' empty p shells aren't projected on, so their neighbours' counts and shares take in part of that weight.", "The empty d shells of Ba and Sr are projected on for the shares, and not for the counts.", "The d shells of Ba and Sr are wide enough to take in part of the neighbours' states, so their weight at the Fermi level can be too high.", "These states are calculated without spin–orbit coupling, which would split Ba 5p."], "caution": "The crystal's structure or ground state is in some doubt; see the notes after the results.", "values": {"filled_shells": {"Ba 5p": {"electrons_per_atom": 6.0, "centre_eV": -14.65, "lower_mark_eV": -14.8, "upper_mark_eV": -14.5}}, "states_at_the_fermi_level_per_eV_per_atom": 0.42, "mean_states_per_eV_per_atom_in_ranges_from_the_fermi_level": {"−1.5 to 0 eV": 1.04, "−0.3 to 0 eV": 0.91, "0 to 0.3 eV": 0.81, "0 to 1.5 eV": 1.7}, "shares_at_the_fermi_level_percent": {"Ba 5d": 60, "Sr 4d": 20, "the rest": 20}, "states_at_the_fermi_level_per_eV_per_atom_of_its_element": {"Ba 5d": 0.38, "Sr 4d": 0.25}}, "structure": {"cell": {"a": 16.422, "b": 4.506, "c": 10.633, "beta": 104.52}, "sites": [["Ba", "2a", 0, 0, 0], ["Ba", "2a", 0.0535, 0, 0.6095], ["Ba", "2a", 0.3304, 0, 0.6669], ["Ba", "2a", 0.6662, 0, 0.3309], ["Sr", "2a", 0.3862, 0, 0.272], ["Sr", "2a", 0.7231, 0, 0.9486]], "relaxed_in": "r²SCAN", "starting_structure": "a calculated one from the Alexandria database"}, "ground_state": {"method": "r²SCAN", "program": "our DFT code", "energy_above_hull_meV_per_atom": 0, "magnetic_order": "ferromagnetic", "kind_of_order_is_decided_in_this_method": false}, "notes_on_the_results": {"notes": ["Within 1.5 eV of the Fermi level the density of states, per eV and atom and averaged over about 0.1 eV, is highest (2.79) at the upper end of that range. Within 1.5 eV of the Fermi level it is lowest (0.42) at the Fermi level.", "The remaining notes are on the crystal's structure and ground state.", "DFT often gives a metal weak moments that the real one lacks, so this one's may not be real."]}, "run_times": {"this_property": ["Our DFT code, r²SCAN single point with density of states, 2 runs (6 atoms, 256 k-points, 1,575-point k-mesh for the density of states, spin-polarised): 6.7 to 16 min each on 16 vCPUs.", "Our DFT code, r²SCAN single point with density of states (6 atoms, 864 k-points, 1,575-point k-mesh for the density of states, spin-polarised): 7.9 min on 32 vCPUs (Intel Xeon).", "Our DFT code, r²SCAN single point with density of states, with its SCF unconverged (6 atoms, 864 k-points, 1,575-point k-mesh for the density of states, spin-polarised): 8.7 min on 16 vCPUs (AMD EPYC).", "Together these used 13 vCPU-hours.", "Of these, the runs added for the analysis of the shells (methods run: r²SCAN) used 1.8 vCPU-hours.", "Of these, the runs added for the analysis of the Fermi level (methods run: r²SCAN) used 11 vCPU-hours.", "A calculation may also rest on runs that weren't added for it."]}}